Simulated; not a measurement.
{"formula": "Ca2MgIr2Al", "space_group": "Ibam", "property": "electric field gradients and quadrupole couplings", "method": {"name": "r²SCAN", "program": "dft", "known_error": "These runs use's own PAW data, which differ from the ground state's."}, "notes": ["The gradients are for atoms at rest. Vzz is the tensor's principal value of largest size. A coupling is the size of eQVzz/h, for the isotope's tabulated quadrupole moment Q (Stone, IAEA, INDC(NDS)-0833, 2021).", "Spin–orbit coupling is left out, which can move the gradients at and beside Ir. In our tests it moved some heavy elements' by next to nothing, and Bi's in Bi₂Se₃ by over half."], "caution": "Some of these results are doubtful; see the notes after them.", "structure": {"cell": {"a": 5.888, "b": 14.327, "c": 5.882}, "sites": [["Ca", "8j", 0.2458, 0.175, 0], ["Mg", "4a", 0, 0, 0.25], ["Ir", "8j", 0.2253, 0.3938, 0], ["Al", "4b", 0.5, 0, 0.25]], "relaxed_in": "r²SCAN", "starting_structure": "a calculated one from the Alexandria database"}, "values": {"sites": {"Ca": {"Vzz_1e21_V_per_m2": 0.78, "asymmetry": 0.25, "isotope": "43Ca", "quadrupole_coupling_size_MHz": 0.77, "highest_NQR_line_MHz": 0.164}, "Mg": {"Vzz_1e21_V_per_m2": -0.29, "asymmetry": 0.82, "isotope": "25Mg", "quadrupole_coupling_size_MHz": 1.39, "highest_NQR_line_MHz": 0.379}, "Ir": {"Vzz_1e21_V_per_m2": 2.78, "asymmetry": 0.65, "Vzz_axis": "at 83° to its shortest bond (to Al)", "isotope": "191Ir", "quadrupole_coupling_size_MHz": 54.9, "highest_NQR_line_MHz": 29.4}, "Al": {"Vzz_1e21_V_per_m2": -0.65, "asymmetry": 0.45, "isotope": "27Al", "quadrupole_coupling_size_MHz": 2.3, "highest_NQR_line_MHz": 0.666}}}, "ground_state": {"method": "r²SCAN", "program": "dft", "energy_above_hull_meV_per_atom": 42, "magnetic_order": "none"}, "notes_on_the_results": {"notes": ["At Ir, a coarser mesh of k-points changes the gradient by 9%.", "By Löwdin's projections in the DFT code, Ir's d orbitals hold 8.51 electrons, and dxy + dx²−y² − (dxz + dyz)/2 − dz² is −0.10, with z along the axis of Vzz. These counts move charge from anions to cations, so they compare only between sites with like neighbours, and to about 0.03 electron. A positive imbalance makes Vzz more positive, but uneven p orbitals, which aren't counted, often outweigh it.", "The gradient at Ir is less sure than the known error says.", "At Ca, Mg and Al, a coarser mesh of k-points may change the gradient by up to a quarter, or by 0.04 × 10²¹ V/m² where it is small.", "Where the asymmetry is near 1, Vzz's sign and axis say little."]}, "run_times": {"this_property": ["r²SCAN single point with electric field gradients (12 atoms, 864 k-points): 88 s on 4 vCPUs (Intel Xeon).", "r²SCAN single point with electric field gradients on a coarser k-mesh as a check (12 atoms, 432 k-points): 58 s on 4 vCPUs (Intel Xeon).", "r²SCAN single point (12 atoms, 432 k-points): 13 s on 16 vCPUs (AMD EPYC).", "Together these used 13 vCPU-minutes."]}}